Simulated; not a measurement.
{"formula": "CrTi2Te6", "space_group": "C2/m", "property": "band gap", "method": {"name": "HSE06, without phonons or spin–orbit coupling", "program": "dft", "known_error": "In our tests HSE06 left no gap in two magnets that are measured to have one of about 1 eV or more."}, "notes": ["The calculation keeps the crystal's symmetry, so it could miss a gap that needs orbitals or charges to order, or atoms to pair.", "The remaining notes are on the crystal's structure and ground state.", "r²SCAN+rVV10 can give a metal moments that are too large, or that the real one lacks, and can choose the wrong order."], "caution": "The crystal's structure or ground state is in some doubt; see the notes after the results.", "values": {"band_gap_eV": 0.0}, "structure": {"cell": {"a": 14.576, "b": 3.809, "c": 9.264, "beta": 108.92}, "sites": [["Cr", "2a", 0, 0, 0], ["Ti", "4i", 0.3352, 0, 0.6718], ["Te", "4i", 0.0239, 0, 0.3049], ["Te", "4i", 0.3074, 0, 0.3595], ["Te", "4i", 0.362, 0, 0.9763]], "relaxed_in": "r²SCAN+rVV10", "starting_structure": "a calculated one from the Alexandria database"}, "ground_state": {"method": "r²SCAN+rVV10", "program": "dft", "energy_above_hull_meV_per_atom": 3, "band_gap_eV": 0.0, "band_gap_with_spin_orbit_eV": 0.0, "magnetic_order": "antiferromagnetic", "kind_of_order_is_decided_in_this_method": false}, "notes_on_the_results": {"notes": ["The remaining notes are on the crystal's structure and ground state.", "The magnetic order is undecided, since the lowest states are too close to rank with confidence."]}, "run_times": {"this_property": ["HSE06 single point with band energies, 2 runs (18 atoms, 48 k-points, bands at 6 k-points, spin-polarised): 89 s to 1.8 min each on 32 vCPUs (AMD EPYC).", "PBEsol+U single point, 6 runs (18 atoms, 12 k-points, spin-polarised): 13 to 20 s each on 4 vCPUs (AMD EPYC), summing to 1.7 min.", "PBEsol+U search for the lowest filling of the orbitals (18 atoms, 12 k-points, spin-polarised, light settings): 16 s on 4 vCPUs (AMD EPYC).", "Together these used 1.9 vCPU-hours."]}}